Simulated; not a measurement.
{"formula": "HoRh", "space_group": "Pm-3m", "property": "relaxed structure and ground state", "method": {"name": "rVV10", "program": "VASP 6.6.1", "in_general": "The crystal is relaxed with density functional theory in VASP, a plane-wave PAW code, using rVV10, a nonlocal van der Waals functional, with spin. DFT starts from a learned potential's guess (PET-MAD or PET-OMat) where that lies near the starting structure, and from the starting structure too where the guess goes far. A few collinear magnetic orders are tried wherever a moment survives, and the relaxation keeps the starting symmetry unless such an order lowers it. All this is at 0 K, for perfectly ordered crystals, without zero-point energy, spin–orbit coupling or a Hubbard U. VASP gives the energies, forces and stresses, and our own optimiser moves the atoms and the cell, with the stress corrected for the finite cutoff.", "caveats": ["Holding 4f in the core can leave false steps in formation energy against La and Lu, which keep it in the valence. We haven't measured them in rVV10. A frozen 4f shell overstates the lanthanides' contraction. In our r²SCAN tests against measured cells, insulators' volumes were typically 2% too large with Pr or Nd and 1 to 2% too small with Dy to Tm, against 0.5% too large with Y, La or Lu.", "Our PAW files hold the 4f electrons of Ho in the core, as those of a trivalent ion, so its 4f moments and levels are left out unless a method treats that shell by name."]}, "notes": ["Ho is calculated as trivalent, with its 4f electrons held in the core, so their moment and levels are left out.", "Holding 4f in the core can leave false steps in formation energy against La and Lu, which keep it in the valence. We haven't measured them in rVV10. A frozen 4f shell overstates the lanthanides' contraction. In our r²SCAN tests against measured cells, insulators' volumes were typically 2% too large with Pr or Nd and 1 to 2% too small with Dy to Tm, against 0.5% too large with Y, La or Lu."], "structure": {"cell": {"a": 3.432}, "sites": [["Ho", "1a", 0, 0, 0], ["Rh", "1b", 0.5, 0.5, 0.5]], "relaxed_in": "rVV10", "starting_structure": "a measured one from the Crystallography Open Database", "before_relaxation": {"space_group": "Pm-3m", "cell": {"a": 3.377}, "sites": [["Ho", "1a", 0, 0, 0], ["Rh", "1b", 0.5, 0.5, 0.5]]}}, "values": {"volume_Å3_per_atom": 20.22, "density_g_per_cm3": 11.0, "formation_energy_eV_per_atom": -0.906, "band_gap_eV": 0.0, "magnetic_order_without_4f_moments": "none"}, "measured": ["Measured at an unlisted temperature: a = 3.377 Å (Chamard-Bois et al., Solid State Communications 10, 685, 1972; COD 1523385). The relaxed volume is 5.0% larger."], "notes_on_the_results": {"notes": ["Relaxed HoRh: space group Pm-3m, 2 atoms in the primitive cell, 20.22 Å³ per atom, 11.00 g/cm³", "Neighbours: Ho has 8 Rh at 2.97 Å and 6 Ho at 3.43 Å. Rh has 8 Ho at 2.97 Å and 6 Rh at 3.43 Å.", "Formation energy: −0.906 eV per atom, from hcp Ho (space group P6_3/mmc) and fcc Rh (space group Fm-3m).", "Magnetism: no moments. No lower state came from starting with parallel spins. The first, coarse run had moments, which died in the relaxation. Ho's 4f moment is left out, since its 4f electrons are held in the core.", "Band gap (rVV10): none, so it is a metal. The density of states at the Fermi level, averaged over about 0.1 eV, is 0.47 per eV per atom."]}, "run_times": {"this_calculation": ["VASP, rVV10 single point, 3 runs (2 atoms, light settings): from 11 s (11×11×11 k-mesh) to 29 s (11×11×11 k-mesh, spin-polarised) on 16 vCPUs, summing to 61 s.", "The learned potential PET-OMat, finite-difference Hessian to precondition DFT's relaxation, 3 runs (2 atoms): 7 to 9 s each on 4 vCPUs (AMD EPYC), summing to 25 s.", "VASP, rVV10 relaxation, 3 runs (2 atoms, 3 steps): from 39 s (2,916 k-points) to 66 s (1,024 k-points, spin-polarised) on 16 vCPUs, summing to 2.7 min.", "VASP, rVV10 single point with band energies (2 atoms, 1,024 k-points, bands at 118 k-points): 21 s on 16 vCPUs (Intel Xeon).", "Together these used 67 vCPU-minutes."]}}